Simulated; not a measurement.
{"formula": "C16H14Cl2O3", "space_group": "P2_1", "property": "orbital make-up of the electronic states", "method": {"name": "r²SCAN+rVV10, with Löwdin's projections of the states", "program": "our DFT code", "known_error": "In our tests on 61 crystals, our DFT code and VASP agreed within 0.05 eV on a centre and 1 point on a share nine times in ten, but another choice of orbitals often changes a share by 10 to 60% of itself, and typically moves a centre by 0.1 eV, or by 0.3 for an early metal's d and 0.7 for a metal's p."}, "notes": ["Our DFT code projects the states on free atoms' orbitals, made orthogonal by Löwdin's method, and our own script averages over energy, so counts and shares are approximate.", "A shell's centre is the mean energy of the middle 80% of its filled states, over all its element's atoms, and its marks are the means around their 10% and 90% points. Its count includes its share of the bonds, so a formally empty shell has one too.", "What a shell has below the lowest energy that is counted, as in the 2s bands of N, O and F, is left out, so its count can be short.", "Energies are from the valence-band top, and states are counted down to −12 eV. A shell may have gaps between its marks, so its centre is a mean and needn't be a level. Weight in a distant band can pull a mark far out, and the centre too.", "The shares of the highest filled and the lowest empty state are means over any states that are degenerate with them. Those within 0.3 eV can differ, since a flatter band nearby can outweigh that state.", "The rest of the states lies in shells that aren't named, such as most elements' outer s, or in no orbital, as between the atoms.", "The remaining notes are on the crystal's structure and ground state.", "In a crystal of molecules, the gap in r²SCAN+rVV10 was typically 35 to 45% narrower than by G₀W₀ in our tests."], "values": {"filled_shells": {"C 2p": {"electrons_per_atom": 2.7, "centre_eV": -5.22, "lower_mark_eV": -9.3, "upper_mark_eV": -1.4}, "H 1s": {"electrons_per_atom": 0.6, "centre_eV": -5.71, "lower_mark_eV": -9.8, "upper_mark_eV": -3.3}, "O 2p": {"electrons_per_atom": 4.4, "centre_eV": -4.96, "lower_mark_eV": -8.9, "upper_mark_eV": -2.0}, "Cl 3p": {"electrons_per_atom": 5.1, "centre_eV": -3.5, "lower_mark_eV": -6.7, "upper_mark_eV": -1.8}}, "shares_within_0.3_eV_of_the_valence_band_top_percent": {"C 2p": 74, "Cl 3p": 12, "O 2p": 12, "H 1s": 2, "the rest": 1}, "shares_within_0.3_eV_of_the_conduction_band_bottom_percent": {"C 2p": 74, "O 2p": 18, "H 1s": 5, "the rest": 3}, "shares_of_the_highest_filled_state_percent": {"C 2p": 76, "Cl 3p": 12, "O 2p": 10, "H 1s": 2, "the rest": 1}, "shares_of_the_lowest_empty_state_percent": {"C 2p": 73, "O 2p": 18, "H 1s": 5, "the rest": 4}}, "structure": {"cell": {"a": 3.89, "b": 13.122, "c": 13.139, "beta": 91.09}, "sites": [["C", "2a", -0.0078, 0, 0.3125], ["C", "2a", 0.0284, 0.5667, 0.4071], ["C", "2a", 0.0327, 0.4747, 0.2476], ["C", "2a", 0.0415, 0.9967, 0.4173], ["C", "2a", 0.0833, 0.5733, 0.5191], ["C", "2a", 0.112, 0.479, 0.3524], ["C", "2a", 0.1197, 0.1496, 0.6463], ["C", "2a", 0.1297, 0.0525, 0.8067], ["C", "2a", 0.1903, 0.581, 0.7292], ["C", "2a", 0.2083, 0.0407, 0.918], ["C", "2a", 0.2108, 0.1422, 0.7515], ["C", "2a", 0.2593, 0.6549, 0.5644], ["C", "2a", 0.2911, 0.3905, 0.4014], ["C", "2a", 0.3156, 0.6587, 0.669], ["C", "2a", 0.3338, 0.8095, 0.0646], ["C", "2a", 0.3972, 0.2294, 0.7954], ["H", "2a", 0.0959, 0.9406, 0.2649], ["H", "2a", 0.0875, 0.9725, 0.9475], ["H", "2a", 0.1205, 0.1061, 0.9613], ["H", "2a", 0.1298, 0.3222, 0.4009], ["H", "2a", 0.1062, 0.8298, 0.1074], ["H", "2a", 0.1811, 0.9328, 0.4497], ["H", "2a", 0.2938, 0.2829, 0.6429], ["H", "2a", 0.2662, 0.7883, 0.9869], ["H", "2a", 0.3636, 0.7144, 0.5173], ["H", "2a", 0.3645, 0.4069, 0.4796], ["H", "2a", 0.4621, 0.72, 0.7036], ["H", "2a", 0.4851, 0.0348, 0.9321], ["H", "2a", 0.5206, 0.3718, 0.3587], ["H", "2a", 0.5106, 0.874, 0.0663], ["O", "2a", 0.1778, 0.2348, 0.5939], ["O", "2a", 0.4593, 0.3083, 0.7475], ["O", "2a", 0.5023, 0.2207, 0.892], ["Cl", "2a", 0.1452, 0.3619, 0.1848], ["Cl", "2a", 0.2742, 0.5845, 0.8598]], "relaxed_in": "r²SCAN+rVV10", "starting_structure": "a measured one from the Crystallography Open Database"}, "ground_state": {"method": "r²SCAN+rVV10", "program": "our DFT code", "energy_above_hull_meV_per_atom": 199, "magnetic_order": "none"}, "notes_on_the_results": {"notes": ["The remaining notes are on the crystal's structure and ground state.", "Its volume ends 8% smaller than in the measured structure from which it began. The calculation leaves out thermal and zero-point expansion."]}, "run_times": {"this_property": ["Our DFT code, r²SCAN+rVV10 single point with density of states (70 atoms, 63 k-points, 350-point k-mesh for the density of states): 5.3 min on 16 vCPUs (Intel Xeon)."]}}